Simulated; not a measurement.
{"formula": "LaBiO3", "space_group": "R3c", "property": "second-order optical susceptibility", "method": {"name": "r²SCAN perturbation theory to third order, for the electrons at low frequency with the ions held", "program": "The DFT code, with our own scripts for the figures over directions", "known_error": "In our tests on 17 crystals with gaps over 1.5 eV in r²SCAN, a main entry was typically 15% from the one measured with infrared light and at worst 3 times it, in NaNO₂, and small entries were far rougher."}, "notes": ["The response has local fields but no excitons, and keeps r²SCAN's own gap, which is about 3.8 eV on its k-mesh, though a mesh can miss the band edges.", "d is half of χ⁽²⁾, in Voigt's notation with x along a and z along c. Symmetry, and Kleinman's at low frequency, gives the entries that aren't listed, and all change sign in the inverted crystal.", "A powder's d is Kurtz and Perry's root mean square over orientations, which ignores phase matching. The largest d is a size, without its sign.", "Where a cation has a lone pair, as Pb, Bi and Sn can, r²SCAN can greatly overstate the polar distortion, as it did in PbTiO₃ and Sn₂P₂S₆.", "The tests that give the known error had no compound of Bi.", "The values leave out spin–orbit coupling.", "The remaining notes are on the crystal's structure and ground state.", "With spin–orbit coupling a gap in r²SCAN is usually too narrow, so it needn't be nearer the real one than the gap without."], "structure": {"cell": {"a": 6.343, "c": 14.748}, "sites": [["La", "6a", 0, 0, 0], ["Bi", "6a", 0, 0, 0.2247], ["O", "18b", 0.0137, 0.27, 0.1279]], "relaxed_in": "r²SCAN", "starting_structure": "a calculated one from the Materials Project"}, "values": {"powder_d_pm_per_V": 6.21, "largest_d_with_pump_and_harmonic_polarised_alike_pm_per_V": 8.2, "light_polarised_for_that_d": "at θ = 51° from z and φ = −30° from x", "d_pm_per_V": {"d33": 5.34, "d31": 4.96, "d22": 2.59}, "refractive_indices_for_light_polarised": {"across c": 2.272, "along c": 2.225}, "miller_ratio_pm_per_V": 0.091}, "ground_state": {"method": "r²SCAN", "program": "dft", "energy_above_hull_meV_per_atom": 83, "magnetic_order": "none"}, "notes_on_the_results": {"notes": ["Miller's ratio is the powder's d over the cube of the mean linear susceptibility. The run bounds its own numerical error at 0.09 pm/V in an entry of d.", "The remaining notes are on the crystal's structure and ground state.", "Without spin–orbit coupling, a wide gap in r²SCAN of an oxide of Bi is typically within about 10% of the measured edge of absorption."]}, "run_times": {"this_property": ["r²SCAN DFPT Raman tensors and χ⁽²⁾ with their ground state (10 atoms, 3×3×3 k-mesh, 4×4×4 k-mesh for the density and further k-points of its own for the field's response): 62 s on 16 vCPUs (AMD EPYC)."]}}